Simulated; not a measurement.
{"formula": "WO3", "space_group": "P-1", "property": "point defect", "of": {"defect": "interstitial O"}, "method": {"name": "r²SCAN supercell at one k-point, searched from several starting structures in PBEsol, corrected for its size, and set against HSE06's band edges", "program": "VASP 6.6.1, with our DFT code for the band edges and the permittivity, and pydefect 0.10.1 for the correction", "known_error": "This sort of defect wasn't checked systematically, but donors' levels deeper than 0.1 eV were 0.4 eV from measured ones on average, and anion vacancies' 0.6 eV; formation energies were 0.5 eV off for Schottky and Frenkel pairs, nearly all in halides, and a like calculation of neutral oxygen vacancies was 0.8 eV off."}, "notes": ["Charges from +2 to −2 were calculated, in a supercell of 64 atoms whose images lie 10.5 Å apart. There, at one mean-value k-point, away from Γ, VASP relaxed 19 defect structures with PBEsol, and then, with r²SCAN, the best at each charge that the defect held. A relaxation stops, often at its first step in the second functional, once it is predicted to gain under 4 meV more in the first or 8 meV in the second, and that gain is counted. One that runs out of steps may have up to 50 meV left. The size correction (after Kumagai and Oba) uses a static permittivity of 11 to 79 by axis.", "The remaining notes are on the crystal's structure and ground state.", "The gap in r²SCAN is typically 20 to 30% too narrow, by our tests."], "caution": "Some of these results are doubtful; see the notes after them.", "values": {"host_band_gap_eV": 2.97, "stable_charges": [2, 1, 0, -2], "transition_levels": [{"charges": "+2/+1", "above_valence_band_eV": 1.56, "below_conduction_band_eV": 1.41}, {"charges": "+1/0", "above_valence_band_eV": 1.59, "below_conduction_band_eV": 1.38}, {"charges": "0/-2", "above_valence_band_eV": 2.48, "below_conduction_band_eV": 0.49}], "formation_energy_with_fermi_level_at_valence_band_top_eV": {"+2": -0.28, "+1": 1.27, "0": 2.87, "-1": 5.7, "-2": 7.83}, "formation_energy_with_fermi_level_in_mid_gap_eV": 2.69, "growth_for_these_energies": {"favours_the_defect": "most", "chemical_potentials_from_elements_at_0_K_eV": {"O": -1.1}, "in_equilibrium_with": ["O₂ gas at 1000 K and 1 bar"]}, "opposite_growth": {"chemical_potentials_from_elements_at_0_K_eV": {"O": -2.3}, "in_equilibrium_with": ["solid W₉O₂₆ (structure by analogy)"], "adds_to_formation_energy_eV": 1.2}, "unpaired_electrons": {"+2": 0, "+1": 1, "0": 0, "-2": 0}, "capture_of_a_carrier": {"charge_before": 1, "captures": "hole", "zero_phonon_line_eV": 1.56, "relaxation_energy_eV": 1.76, "mean_phonon_energy_meV": null, "huang_rhys_factor": null, "classical_barrier_to_nonradiative_capture_eV": null, "emission_peak_if_radiative_eV": null, "emission_width_at_300_K_eV": null}}, "structure": {"cell": {"a": 7.361, "b": 7.525, "c": 7.734, "alpha": 89.02, "beta": 89.31, "gamma": 89.33}, "sites": [["W", "2i", 0.2429, 0.022, 0.284], ["W", "2i", 0.2488, 0.5244, 0.2167], ["W", "2i", 0.2514, 0.5292, 0.7192], ["W", "2i", 0.257, 0.0267, 0.7815], ["O", "2i", -0.0001, 0.9667, 0.2828], ["O", "2i", 0.0019, 0.4663, 0.7805], ["O", "2i", 0.2178, 0.5351, 0.4947], ["O", "2i", 0.2154, 0.0342, 1.0052], ["O", "2i", 0.2169, 0.2586, 0.276], ["O", "2i", 0.214, 0.7588, 0.7693], ["O", "2i", 0.2855, 0.7589, 0.2246], ["O", "2i", 0.2835, 0.2585, 0.731], ["O", "2i", 0.2823, 0.488, 0.9947], ["O", "2i", 0.2843, 0.9871, 0.5054], ["O", "2i", 0.4979, 0.4655, 0.282], ["O", "2i", 0.4996, 0.0331, 0.2153]], "relaxed_in": "r²SCAN", "starting_structure": "a measured one from the Crystallography Open Database"}, "ground_state": {"method": "r²SCAN", "program": "our DFT code", "energy_above_hull_meV_per_atom": 0, "magnetic_order": "none"}, "notes_on_the_results": {"notes": ["Aligned by the mean electrostatic potential, HSE06's valence-band top lies 0.68 eV below r²SCAN's, and its conduction-band bottom 0.29 eV above r²SCAN's, whose gap is 2.00 eV with the supercell's settings. These values leave out spin–orbit coupling, which narrows the ground state's gap by 0.05 eV. Unless it is said below, a deep level stays put while those edges move, so its depth changes by that edge's shift.", "The level (0/−2) takes more than one electron at once (negative U), and there the charge −1 lies 0.35 eV higher.", "At a charge of −2, it has 1 W at 1.71 Å. At a charge of 0, it has 1 O at 1.45 Å. At a charge of +1, with one unpaired electron and 88% of the atoms' spin on two O, it has 1 O at 1.32 Å. At a charge of +2, it has 2 O at 1.41 to 1.52 Å.", "From its element at 0 K, whatever else that would form, it costs 1.10 eV less.", "At a charge of +1 the defect can capture a hole from the valence-band top, which frees 1.56 eV. The atoms then rearrange, by 17.6 amu^½ Å in mass-weighted distance, and give 1.76 eV to phonons, which is more than that, so it gives off no light. Of that relaxation, 0.32 eV is the correction for the cell's size, mostly for the ions' polarisation beyond it. The motion and its forces are only those within the cell. An atom moves by 1.5 Å or more, so that distance is too long if a like site lies nearer. By the forces that set off that motion, the phonons' mean energy is 12 meV, and so the Huang–Rhys factor is 148. The two states' parabolas cross 0.01 eV up, which is the classical barrier to capture without light. Any error in HSE06's gap passes into these energies. One pair of parabolas doesn't describe so long a move, so the phonons' energy, the Huang–Rhys factor and the barrier can't be trusted. The hole is taken from its band's edge, though by this method it first traps itself in this crystal, by 0.35 eV, which would lower the zero-phonon line by as much. In our tests in GaN, this method's emission peaks were 0.15 to 0.9 eV too low.", "O₂ is taken as no richer than at 1000 K and 1 bar, and all else is at 0 K. With the Fermi level less than 0.14 eV above the valence-band top its energy is below zero, so it would form until it had pushed the Fermi level back.", "The charge +1 is stable by only 0.02 eV, which is within this method's error, so it may not be stable at all. Each charge's spin was chosen in PBEsol, at a k-point that splits degenerate levels, so a higher one may be the true one. Only its likeliest places were calculated, so a lower one may have been missed. Only the nearest neighbours are listed, so longer bonds may be left out. In such a compound of W, HSE06's gap may be too wide as well as too narrow, and the levels' depths err with it. The edges' error also passes into the formation energies of charged states, and of those with a shallow or localised carrier."]}, "run_times": {"this_property": ["Our DFT code, r²SCAN single point (32 atoms, 3×3×3 k-mesh): 17 s on 4 vCPUs (Intel Xeon 6975P-C).", "Our DFT code, HSE06 single point (32 atoms, 3×3×3 k-mesh): 2.1 min on 32 vCPUs (AMD EPYC).", "Our DFT code, r²SCAN single point with band energies (32 atoms, 48 k-points, bands at 4 k-points): 31 s on 16 vCPUs (Intel Xeon).", "Our DFT code, r²SCAN DFPT Γ-point phonons, permittivity and Born charges with their ground state (32 atoms, 36 k-points, further k-points of its own for the field's response): 4.0 min on 16 vCPUs (AMD EPYC).", "pydefect, finite-size charge corrections, 19 runs: 1 to 3 s each on 4 vCPUs (AMD EPYC), summing to 37 s.", "Its runs, timed or not, include those on the perfect crystal, and any on an element, but not those behind its hull of competing phases."]}}